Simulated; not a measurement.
{"formula": "Li3(NH3)12AsSe4", "space_group": "I-43m", "property": "Bader charges", "method": {"name": "r²SCAN+rVV10, with Bader's analysis of the density", "program": "our DFT code", "known_error": "In our tests on over 100 crystals, our DFT code's and VASP's mean charges of an element differed by 0.01 e in the median, and by about 0.3 e at most, in perchlorates, where our DFT code's match a calculation with all the electrons."}, "notes": ["A Bader charge is not an oxidation state: in a salt it's usually smaller, and in an alloy it also counts how the atoms share the space.", "Our own script averages the atoms' charges, and gives any maximum of the density on a bond between two like atoms of a non-metal or metalloid to those atoms.", "The remaining notes are on the crystal's structure and ground state.", "In a crystal of molecules, the gap in r²SCAN+rVV10 was typically 35 to 45% narrower than by G₀W₀ in our tests."], "structure": {"cell": {"a": 10.242}, "sites": [["Li", "6b", 0, 0.5, 0.5], ["As", "2a", 0, 0, 0], ["N", "24g", 0.1203, 0.1203, 0.3867], ["H", "24g", 0.0918, 0.0918, 0.2954], ["H", "48h", 0.1081, 0.2188, 0.3892], ["Se", "8c", 0.3692, 0.3692, 0.3692]], "relaxed_in": "r²SCAN+rVV10", "starting_structure": "a calculated one from the Materials Project"}, "values": {"mean_charges_e": {"Li": 0.89, "As": 0.67, "N": -1.2, "H": 0.39, "Se": -0.72}, "mean_basin_volumes_Å3": {"Li": 3.4, "As": 17.1, "N": 18.3, "H": 4.0, "Se": 36.8}}, "ground_state": {"method": "r²SCAN+rVV10", "program": "our DFT code", "energy_above_hull_meV_per_atom": 0, "magnetic_order": "none"}, "run_times": {"this_property": ["Our DFT code, r²SCAN+rVV10 single point with Bader charges (56 atoms, 5×5×5 k-mesh): 25 s on 16 vCPUs (AMD EPYC)."]}}